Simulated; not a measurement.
{"title": "On amorphous Al₂O₃ with 7.2 F per nm², one Al atom takes 1 CO", "sort": "ligand addition", "process": "A model of a step in thermal atomic layer etching. Materials and reagents are varied systematically, so this pair needn't be a known or workable etch.", "surface": "amorphous Al₂O₃ with 7.2 F per nm². The reacting atom is one of the top Al atoms, chosen for its bonds to F. It starts with 2 O and 2 F as neighbours, of which 1 F is terminal.", "notation": "Each energy is that of its equation's right side less the left, so it's negative where energy is released. What isn't in square brackets is a gas.", "series": [{"series": "On fluorides and fluorinated surfaces, a metal atom takes 1 CO", "what_changes": "the surface", "here": "amorphous Al₂O₃ with 7.2 F per nm²"}, {"series": "On surfaces of Al₂O₃ that end in a halide, a metal atom takes 1 CO", "what_changes": "the face or the site", "here": "amorphous Al₂O₃ with 7.2 F per nm²"}, {"series": "On amorphous Al₂O₃ with 7.2 F per nm², one Al atom takes 1 of a neutral base", "what_changes": "the ligand", "here": "CO"}, {"series": "On amorphous Al₂O₃ with 7.2 F per nm², one Al atom takes one CO after another", "what_changes": "their number", "here": 1}], "method": {"slab": "The slab was cut from a glass that the learned potential PET-MAD-S 1.6 quenched from the melt, and that r²SCAN+rVV10 relaxed to zero stress. Its lower part is held, and carries three split water molecules. That potential placed the water, and annealed the slab, and r²SCAN+rVV10 then chose among several forms. The top's F atoms took the places of the hydroxyls from four split water molecules. A search with that potential then led to a lower form of its top, which DFT confirmed and relaxed. For this record DFT relaxed all but the 52 held atoms of the slab's 103 (Al₃₆H₆O₅₃F₈), in a periodic cell of 10.36 by 10.70 Å at 90° (1.11 nm²) that is 30 Å high.", "dft": "Plane-wave PAW DFT in our DFT code, with a cutoff of 570 eV (around which the plane waves fade out), the Γ point alone, Gaussian smearing of 0.02 eV and a dipole correction. Each gas is one molecule in a box, at the same cutoff. Structures were converged on r²SCAN+rVV10's own forces, to 0.03 eV/Å unless a doubt says otherwise, by our optimiser, in which a learned potential only chooses the next point. Each energy is then a single point with a search for lower electronic states, magnetic ones included. The values in HSE06-D3(BJ), rev-vdW-DF2, RPBE and ωB97M-V are such single points on r²SCAN+rVV10's structures, and not those methods' own minima or saddles. RPBE has no dispersion term, so can put a state that dispersion binds, as it does a large adsorbed molecule, far too high.", "search": "Each changed surface was searched with the potential PET-MAD-S 1.6, learned from r²SCAN without spin, with D3(BJ) added, in 288 to 576 relaxations from random starts, short hot dynamics, ligands placed anew and hops of anions. Only forms in which every ligand is whole and bonded to the reacting atom, and no other metal atom has moved by over 1.6 Å, were counted. Those counts include a deeper search, from new starts and with more moves of anions, for the surface without its Al atom and 3 F. Molecules' shapes and spins were searched with the learned potential OrbMol-v2. DFT relaxed the lowest one or few of each, and its own lowest is given. A lower form may exist."}, "known_errors": ["This sort of step hasn't been checked against measurements on surfaces.", "A search with twice the effort and another seed led DFT to a form of one of the changed surfaces over 0.1 eV lower in 11 of 46 repeated cases (by up to 1.33 eV). Those repeats were made without any deeper search. On halides, slabs with 1.5 to 2.1 times the atoms changed 12 cases' energies by 0.076 eV on average (2.1% of their mean size), and by at most 0.22. VASP, on the same structures and where it found the same total moments, changed 26 cases' energies by 0.035 eV on average (1.3% of their mean size), and by at most 0.18. A finer k-mesh changed 24 cases' energies by 0.007 eV on average (0.2% of their mean size), and by at most 0.08.", "With two or more ligands on the atom, one search alone can miss a far lower form. ", "Molecules and crystals passed our check of the changes between like cases, against measured or tabulated enthalpies, which include the vibrations that these energies lack. r²SCAN+rVV10's mean errors, with their shares of the enthalpies' mean size, were 0.17 eV (5%) for 19 sublimations of halides, 0.10 eV (9%) for 13 gaseous dimers and adducts, 0.31 eV (33%) for 9 gas reactions that each exchange two to four F for Cl (half of it from InF₃ alone) and 0.33 eV (35%) for 4 reactions that form gaseous acetylacetonates. In the first two groups its values mostly lie above the enthalpies. On r²SCAN+rVV10's structures the four shares were 4, 8, 50 and 52% in HSE06-D3(BJ); 11, 10, 39 and 46% in rev-vdW-DF2; 43, 42, 41 and 53% in RPBE; 4, 5, 35 and 24% in ωB97M-V.", "Energies are electronic ones, extrapolated to no smearing, with no zero-point, thermal or entropy terms and no spin–orbit coupling. They hold for this slab and coverage, and the slab's size wasn't varied for this case.", "These are differences between minima. No barrier was calculated, nor any decomposition of the ligands, and each gas is the one written molecule, though some would condense or form larger ones."], "doubts": ["This is one patch of 1.1 nm² of one glass, whose sites differ from each other and from other patches'."], "values": [{"quantity": "energy to take up the last ligand", "definition": "[the starting surface] + CO → [the surface with 1 CO on its Al atom]", "eV": {"r²SCAN+rVV10": -0.3, "HSE06-D3(BJ)": -0.21, "rev-vdW-DF2": -0.16, "RPBE": 0.4, "ωB97M-V": -0.29}, "agreement": "The 4 methods with dispersion agree on the sign, and span 0.14 eV, or 47% of r²SCAN+rVV10's value. RPBE, without dispersion, has the opposite sign to r²SCAN+rVV10."}, {"quantity": "energy for the atom to leave with its ligands", "definition": "[the surface with 1 CO on its Al atom] → [the surface without its Al atom and 3 F] + AlF₃(CO)", "eV": {"r²SCAN+rVV10": 2.88, "HSE06-D3(BJ)": 2.74, "rev-vdW-DF2": 2.28, "RPBE": 0.85, "ωB97M-V": 2.83}, "agreement": "The 4 methods with dispersion agree on the sign, and span 0.60 eV, or 21% of r²SCAN+rVV10's value. RPBE, without dispersion, has the same sign as r²SCAN+rVV10."}, {"quantity": "energy for the atom to leave as its plain halide", "definition": "[the starting surface] → [the surface without its Al atom and 3 F] + AlF₃", "eV": {"r²SCAN+rVV10": 3.32, "HSE06-D3(BJ)": 3.21, "rev-vdW-DF2": 2.76, "RPBE": 1.75, "ωB97M-V": 3.16}, "agreement": "The 4 methods with dispersion agree on the sign, and span 0.56 eV, or 17% of r²SCAN+rVV10's value. RPBE, without dispersion, has the same sign as r²SCAN+rVV10."}, {"quantity": "energy of the whole removal from this site", "definition": "[the starting surface] + CO → [the surface without its Al atom and 3 F] + AlF₃(CO)", "eV": {"r²SCAN+rVV10": 2.58, "HSE06-D3(BJ)": 2.52, "rev-vdW-DF2": 2.12, "RPBE": 1.24, "ωB97M-V": 2.54}, "agreement": "The 4 methods with dispersion agree on the sign, and span 0.46 eV, or 18% of r²SCAN+rVV10's value. RPBE, without dispersion, has the same sign as r²SCAN+rVV10."}], "notes": ["In the search for the surface with 1 CO on its Al atom, the learned potential met a form 0.27 eV below its own lowest, in which a ligand was no longer bonded to the reacting atom, and which DFT didn't calculate. That form was passed over, so the state may be metastable.", "With 1 CO, 1 of the surface's own F has gone to a new site, and that state's energy includes this, on which the methods can differ much."], "states": {"about": "All of these are r²SCAN+rVV10's, unless a key names another method. An atom's number is its place in the cell, and a bonded neighbour is any atom within about 1.3 times the sum of the covalent radii. A slab's gap and edges are those of the whole thin slab at its k-points, surface states and underside included, so they aren't the material's own. Where a molecule has no bound empty level, its LUMO is a state of its box. The dipole is the whole cell's, and is positive where its positive end is on top. Numbers differ from state to state. Positions are those of the reacting atom, its ligands and their bonded neighbours, or of the atoms around a vacancy, with the vacuum along +z.", "each": [{"state": "the starting surface", "formula": "Al₃₆H₆O₅₃F₈", "bonded_neighbours_Å": {"Al84": "F101 1.64, F100 1.75, O86 1.78, O87 1.80"}, "bonds_that_tie_it_to_the_surface_Å": {"Al84": [1.75, 1.78, 1.8]}, "bader_charges_e": {"Al84": 2.6}, "gap_eV": {"r²SCAN+rVV10": 4.63, "HSE06-D3(BJ)": 5.66}, "band_edges_from_the_vacuum_eV": {"r²SCAN+rVV10": {"highest_filled": -8.27, "lowest_empty": -3.63}, "HSE06-D3(BJ)": {"highest_filled": -9.13, "lowest_empty": -3.47}}, "dipole_e_Å": -1.2, "positions_Å": "Al84 7.92 0.13 15.73; O86 7.71 1.89 15.75; O87 6.61 -0.63 14.77; F100 9.49 0.29 14.96; F101 8.12 -0.68 17.14"}, {"state": "the surface with 1 CO on its Al atom", "formula": "Al₃₆CH₆O₅₄F₈", "other_starts_relaxed_by_dft_lie_higher_by_eV": [0.0, 0.08, 0.21], "bonded_neighbours_Å": {"Al84": "F100 1.81, O87 1.81, O86 1.82, O70 1.92, O74 2.11, C104 2.37"}, "bonds_that_tie_it_to_the_surface_Å": {"Al84": [1.81, 1.81, 1.82, 1.92, 2.11]}, "ligands'_bonds_to_metal_atoms_Å": ["CO: C104–Al84 2.37"], "rise_from_its_starting_place_Å": -1.14, "bader_charges_e": {"Al84": 2.6, "C104": 1.15, "sum over the ligands": 0.01}, "gap_eV": {"r²SCAN+rVV10": 4.61, "HSE06-D3(BJ)": 5.66}, "band_edges_from_the_vacuum_eV": {"r²SCAN+rVV10": {"highest_filled": -8.2, "lowest_empty": -3.59}, "HSE06-D3(BJ)": {"highest_filled": -9.08, "lowest_empty": -3.42}}, "dipole_e_Å": -1.18, "positions_Å": "O70 8.63 -1.58 13.88; O74 7.30 0.49 12.63; Al84 7.97 0.07 14.59; O86 7.72 1.71 15.34; O87 6.39 -0.80 14.72; F100 9.72 0.42 14.87; C104 8.29 -0.79 16.77; O105 8.40 -1.17 17.82"}, {"state": "CO", "formula": "CO", "bader_charges_e": {"C1": 1.21}}, {"state": "the surface without its Al atom and 3 F", "formula": "Al₃₅H₆O₅₃F₅", "other_starts_relaxed_by_dft_lie_higher_by_eV": [0.28, 0.71], "bonded_neighbours_Å": {"O84": "Al82 1.69, Al75 1.70", "Al82": "O74 1.68, O84 1.69, O53 1.78, O85 1.92", "Al72": "O74 1.68, O78 1.76, O70 1.80, O59 1.88", "O85": "Al60 1.76, Al51 1.79, Al82 1.92", "Al63": "O77 1.72, O52 1.79, O66 1.80, O48 1.81", "Al60": "O67 1.76, O85 1.76, O47 1.77, O48 1.79", "Al62": "O80 1.75, O67 1.79, O53 1.79, O69 1.83", "Al51": "O85 1.79, O38 1.80, O64 1.82, O59 1.85"}, "gap_eV": {"r²SCAN+rVV10": 4.07, "HSE06-D3(BJ)": 5.1}, "dipole_e_Å": -1.22, "positions_Å": "Al51 5.98 -0.50 11.75; Al60 8.16 1.92 12.06; Al62 6.11 3.45 13.72; Al63 11.06 1.40 13.57; Al72 7.09 -2.19 13.90; Al82 6.81 0.66 14.44; O84 8.17 1.27 15.23; O85 7.17 0.56 12.56"}, {"state": "AlF₃(CO)", "formula": "AlCOF₃", "bonded_neighbours_Å": {"Al1": "F4 1.64, F3 1.64, F2 1.64, C5 2.17"}, "bader_charges_e": {"Al1": 2.6, "F2": -0.87, "F3": -0.87, "F4": -0.87, "C5": 1.14}, "homo_lumo_gap_eV": {"r²SCAN+rVV10": 5.67, "HSE06-D3(BJ)": 7.4}, "positions_Å": "Al1 7.98 8.49 7.44; F2 6.68 8.53 6.43; F3 8.18 9.72 8.51; F4 9.29 7.62 6.99; C5 7.17 7.04 8.84; O6 6.75 6.30 9.56"}, {"state": "AlF₃", "formula": "AlF₃", "bonded_neighbours_Å": {"Al1": "F4 1.63, F3 1.63, F2 1.63"}, "bader_charges_e": {"Al1": 2.6, "F4": -0.87}}]}, "run_times": ["r²SCAN+rVV10 relaxation in our DFT code, with the learned potential PET-MAD choosing the steps, 11 runs (99 to 105 atoms): 34 to 123 s each on 16 vCPUs (AMD EPYC, Intel Xeon, Intel Xeon 6975P-C).", "r²SCAN+rVV10 single point in our DFT code, with a search for lower electronic states, 11 runs (99 to 105 atoms): 38 to 155 s each on 16 vCPUs (AMD EPYC, Intel Xeon).", "search for low forms with the learned potential PET-MAD and D3(BJ), 5 runs (99 to 105 atoms): 2,537 to 3,803 s each on 16 vCPUs (AMD EPYC, Intel Xeon).", "search for low forms with the learned potential PET-MAD and D3(BJ) (103 atoms): 2,153 s on 32 vCPUs (Intel Xeon).", "rev-vdW-DF2 single point in our DFT code, with a search for lower electronic states, 4 runs (99 to 105 atoms): 43 to 77 s each on 16 vCPUs (AMD EPYC, Intel Xeon).", "RPBE single point in our DFT code, with a search for lower electronic states, 4 runs (99 to 105 atoms): 21 to 43 s each on 16 vCPUs (AMD EPYC, Intel Xeon).", "HSE06-D3(BJ) single point in our DFT code, with a search for lower electronic states, 2 runs (99 to 103 atoms): 13 to 14 s each on one H200.", "ωB97M-V single point in our DFT code, with a search for lower electronic states, 2 runs (99 to 103 atoms): 22 to 26 s each on one H200.", "HSE06-D3(BJ) single point in our DFT code, with a search for lower electronic states, 2 runs (99 to 105 atoms): 209 to 328 s each on 16 vCPUs (Intel Xeon).", "ωB97M-V single point in our DFT code, with a search for lower electronic states, 2 runs (99 to 105 atoms): 531 to 563 s each on 16 vCPUs (Intel Xeon).", "search for a molecule's low forms with the learned potential OrbMol-v2, 3 runs (3 to 6 atoms): 7 to 21 s each on 8 vCPUs (AMD EPYC, Intel Xeon).", "r²SCAN+rVV10 relaxation of a molecule in our DFT code, with the learned potential OrbMol-v2 choosing the steps, 3 runs (2 to 6 atoms): 11 to 28 s each on 16 vCPUs (AMD EPYC).", "r²SCAN+rVV10 single point of a molecule in our DFT code, with a search for lower electronic states, 3 runs (2 to 6 atoms): 29 to 44 s each on 8 vCPUs (AMD EPYC).", "rev-vdW-DF2 single point of a molecule in our DFT code, with a search for lower electronic states, 3 runs (2 to 6 atoms): 18 to 33 s each on 8 vCPUs (AMD EPYC).", "RPBE single point of a molecule in our DFT code, with a search for lower electronic states, 3 runs (2 to 6 atoms): 10 to 19 s each on 8 vCPUs (AMD EPYC).", "HSE06-D3(BJ) single point of a molecule in our DFT code, with a search for lower electronic states, 3 runs (2 to 6 atoms): 18 to 38 s each on 8 vCPUs (AMD EPYC).", "ωB97M-V single point of a molecule in our DFT code, with a search for lower electronic states, 3 runs (2 to 6 atoms): 63 to 105 s each on 8 vCPUs (AMD EPYC)."]}